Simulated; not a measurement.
{"formula": "Sr6AsN2Cl3", "space_group": "C2/m", "property": "Bader charges", "method": {"name": "r²SCAN+rVV10, with Bader's analysis of the density", "program": "our DFT code", "known_error": "In our tests on over 100 crystals, our DFT code's and VASP's mean charges of an element differed by 0.01 e in the median, and by about 0.3 e at most, in perchlorates, where our DFT code's match a calculation with all the electrons."}, "notes": ["A Bader charge is not an oxidation state: in a salt it's usually smaller, and in an alloy it also counts how the atoms share the space.", "Our own script averages the atoms' charges, and gives any maximum of the density on a bond between two like atoms of a non-metal or metalloid to those atoms.", "The remaining notes are on the crystal's structure and ground state.", "The gap in r²SCAN+rVV10 is typically 20 to 30% too narrow, by our tests."], "values": {"mean_charges_e": {"Sr": 1.44, "As": -1.97, "N": -2.02, "Cl": -0.88}, "mean_basin_volumes_Å3": {"Sr": 19.5, "As": 40.6, "N": 23.3, "Cl": 33.4}}, "structure": {"cell": {"a": 7.049, "b": 12.207, "c": 7.455, "beta": 108.6}, "sites": [["Sr", "4i", 0.3014, 0, 0.7994], ["Sr", "8j", 0.248, 0.3154, 0.8005], ["As", "2a", 0, 0, 0], ["N", "4g", 0, 0.3331, 0], ["Cl", "2d", 0, 0.5, 0.5], ["Cl", "4h", 0, 0.163, 0.5]], "relaxed_in": "r²SCAN+rVV10", "starting_structure": "a calculated one from the Alexandria database"}, "ground_state": {"method": "r²SCAN+rVV10", "program": "our DFT code", "energy_above_hull_meV_per_atom": 49, "magnetic_order": "none"}, "run_times": {"this_property": ["Our DFT code, r²SCAN+rVV10 single point with Bader charges (12 atoms, 135 k-points): 13 s on 16 vCPUs (Intel Xeon)."]}}